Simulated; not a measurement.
{"series": "On surfaces of HfO₂ that end in a halide, a metal atom takes 1 OCH₃ in exchange for the surface's halide", "what_changes": "the face or the site", "about": "These values are gathered from the members' own records, and the series may have further members that aren't given here. A pair of members is compared in the methods that have both. The methods disagree on it if two put it in opposite orders, each by more than any stated margin, and it's otherwise too close to tell if one is within that margin. Signs are counted likewise. A percentage is null where the mean size is within the margin. Agreement between methods doesn't show that they're right.", "quantities": [{"quantity": "the energy to take up the last ligand from its acid, in eV", "methods_and_checks": ["A model of a step in thermal atomic layer etching. Materials and reagents are varied systematically, so this pair needn't be a known or workable etch. Each value is the energy of its equation's right side less the left, so a large positive one is a very unfavourable step. What isn't in square brackets is a gas. Each gas is the one written molecule, though some would condense or form dimers, as those of Al and Ga do strongly. Plane-wave PAW DFT, with no zero-point terms. Learned potentials proposed the structures, r²SCAN+rVV10 converged them, and any other method is a single point on those. RPBE has no dispersion term, so can put a state that dispersion binds, as it does a large adsorbed molecule, far too high. This sort missed our check against the temperatures at which chlorosilanes and TiCl₄ begin to etch fluoride powders, which tests only an order. Over 17 cases, the energy of an atom's whole removal from one flat face in r²SCAN+rVV10 put 28 of 38 like pairs (74%) in the measured order, where the mark was 75% and chance gives 50%. Those cases rest on seven slabs, and no other ligand or sort of surface was tested. With two or more ligands on the atom, one search alone can miss a far lower form. "], "members": [{"member": "amorphous HfO₂ with 6.7 F per nm²", "note": "[surface] + CH₃OH → [Hf with 1 OCH₃] + HF. It starts from a rebuilt surface, 0.21 eV below the prepared one in r²SCAN+rVV10, in which the Hf atom has 5 F and 1 O as neighbours. An O and an F beside that atom have traded sites. The whole face can rebuild to a lower form. Its own record lists a doubt.", "r²SCAN+rVV10": 0.04, "HSE06-D3(BJ)": -0.03, "rev-vdW-DF2": 0.01, "RPBE": 0.28, "ωB97M-V": -0.01}, {"member": "chlorinated monoclinic HfO₂(-111), with 9.2 Cl per nm²", "note": "[surface] + CH₃OH → [Hf with 1 OCH₃] + HCl. It starts from a rebuilt surface, 0.76 eV below the prepared one in r²SCAN+rVV10, in which the Hf atom has already come out onto the surface, 3.2 Å from its site, and has 5 Cl and 1 O as neighbours. Some O and Cl have also changed sites. Its own record lists a doubt.", "r²SCAN+rVV10": -0.24, "HSE06-D3(BJ)": -0.16, "rev-vdW-DF2": -0.24, "RPBE": -0.12, "ωB97M-V": -0.26}, {"member": "fluorinated monoclinic HfO₂(-111), with 18.3 F per nm²", "note": "[surface] + CH₃OH → [Hf with 1 OCH₃] + HF. It starts from a rebuilt surface, 1.19 eV below the prepared one in r²SCAN+rVV10, in which the Hf atom has already come out onto the surface, 6.3 Å from its site, and has 6 F as neighbours. An O and an F have also traded sites 8 Å from that atom, which gives 0.2 eV of that gain. With 1 OCH₃, 1 of the surface's own O has changed site. That state's energy includes this, on which the methods can differ much. With 1 OCH₃, the Hf atom has moved 6.5 Å from its place in the rebuilt surface. The whole face can rebuild to a lower form. Its own record lists a doubt.", "r²SCAN+rVV10": 0.0, "HSE06-D3(BJ)": 0.17, "rev-vdW-DF2": 0.33, "ωB97M-V": -0.06}]}, {"quantity": "the energy for the atom to leave with its ligands, in eV", "methods_and_checks": ["A model of a step in thermal atomic layer etching. Materials and reagents are varied systematically, so this pair needn't be a known or workable etch. Each value is the energy of its equation's right side less the left, so a large positive one is a very unfavourable step. What isn't in square brackets is a gas. Each gas is the one written molecule, though some would condense or form dimers, as those of Al and Ga do strongly. Plane-wave PAW DFT, with no zero-point terms. Learned potentials proposed the structures, r²SCAN+rVV10 converged them, and any other method is a single point on those. RPBE has no dispersion term, so can put a state that dispersion binds, as it does a large adsorbed molecule, far too high. This sort missed our check against the temperatures at which chlorosilanes and TiCl₄ begin to etch fluoride powders, which tests only an order. Over 17 cases, the energy of an atom's whole removal from one flat face in r²SCAN+rVV10 put 28 of 38 like pairs (74%) in the measured order, where the mark was 75% and chance gives 50%. Those cases rest on seven slabs, and no other ligand or sort of surface was tested. With two or more ligands on the atom, one search alone can miss a far lower form. "], "members": [{"member": "amorphous HfO₂ with 6.7 F per nm²", "note": "[Hf with 1 OCH₃] → [vacancy] + HfF₃(OCH₃). It starts from a rebuilt surface, 0.21 eV below the prepared one in r²SCAN+rVV10, in which the Hf atom has 5 F and 1 O as neighbours. An O and an F beside that atom have traded sites. Around the vacancy, 1 of the surface's own O has changed site. That state's energy includes this, on which the methods can differ much. The whole face can rebuild to a lower form. Its own record lists a doubt.", "r²SCAN+rVV10": 4.85, "HSE06-D3(BJ)": 4.61, "rev-vdW-DF2": 3.96, "RPBE": 2.11, "ωB97M-V": 5.0}, {"member": "chlorinated monoclinic HfO₂(-111), with 9.2 Cl per nm²", "note": "[Hf with 1 OCH₃] → [vacancy] + HfCl₃(OCH₃). It starts from a rebuilt surface, 0.76 eV below the prepared one in r²SCAN+rVV10, in which the Hf atom has already come out onto the surface, 3.2 Å from its site, and has 5 Cl and 1 O as neighbours. Some O and Cl have also changed sites. Around the vacancy, 1 of the surface's own O has changed site. That state's energy includes this, on which the methods can differ much. Its own record lists a doubt.", "r²SCAN+rVV10": 2.56, "HSE06-D3(BJ)": 2.76, "rev-vdW-DF2": 2.1, "ωB97M-V": 2.79}, {"member": "fluorinated monoclinic HfO₂(-111), with 18.3 F per nm²", "note": "[Hf with 1 OCH₃] → [vacancy] + HfF₃(OCH₃). It starts from a rebuilt surface, 1.19 eV below the prepared one in r²SCAN+rVV10, in which the Hf atom has already come out onto the surface, 6.3 Å from its site, and has 6 F as neighbours. An O and an F have also traded sites 8 Å from that atom, which gives 0.2 eV of that gain. With 1 OCH₃, 1 of the surface's own O has changed site. That state's energy includes this, on which the methods can differ much. With 1 OCH₃, the Hf atom has moved 6.5 Å from its place in the rebuilt surface. The whole face can rebuild to a lower form. Its own record lists a doubt.", "r²SCAN+rVV10": 3.14, "HSE06-D3(BJ)": 2.73, "rev-vdW-DF2": 2.19, "ωB97M-V": 3.26}]}, {"quantity": "the energy of the whole removal from this site, in eV", "methods_and_checks": ["A model of a step in thermal atomic layer etching. Materials and reagents are varied systematically, so this pair needn't be a known or workable etch. Each value is the energy of its equation's right side less the left, so a large positive one is a very unfavourable step. What isn't in square brackets is a gas. Each gas is the one written molecule, though some would condense or form dimers, as those of Al and Ga do strongly. Plane-wave PAW DFT, with no zero-point terms. Learned potentials proposed the structures, r²SCAN+rVV10 converged them, and any other method is a single point on those. RPBE has no dispersion term, so can put a state that dispersion binds, as it does a large adsorbed molecule, far too high. This sort missed our check against the temperatures at which chlorosilanes and TiCl₄ begin to etch fluoride powders, which tests only an order. Over 17 cases, the energy of an atom's whole removal from one flat face in r²SCAN+rVV10 put 28 of 38 like pairs (74%) in the measured order, where the mark was 75% and chance gives 50%. Those cases rest on seven slabs, and no other ligand or sort of surface was tested. With two or more ligands on the atom, one search alone can miss a far lower form. "], "members": [{"member": "amorphous HfO₂ with 6.7 F per nm²", "note": "[surface] + CH₃OH → [vacancy] + HfF₃(OCH₃) + HF. It starts from a rebuilt surface, 0.21 eV below the prepared one in r²SCAN+rVV10, in which the Hf atom has 5 F and 1 O as neighbours. An O and an F beside that atom have traded sites. Around the vacancy, 1 of the surface's own O has changed site. That state's energy includes this, on which the methods can differ much. The whole face can rebuild to a lower form. Its own record lists a doubt.", "r²SCAN+rVV10": 4.89, "HSE06-D3(BJ)": 4.58, "rev-vdW-DF2": 3.97, "RPBE": 2.39, "ωB97M-V": 4.99}, {"member": "chlorinated monoclinic HfO₂(-111), with 9.2 Cl per nm²", "note": "[surface] + CH₃OH → [vacancy] + HfCl₃(OCH₃) + HCl. It starts from a rebuilt surface, 0.76 eV below the prepared one in r²SCAN+rVV10, in which the Hf atom has already come out onto the surface, 3.2 Å from its site, and has 5 Cl and 1 O as neighbours. Some O and Cl have also changed sites. Around the vacancy, 1 of the surface's own O has changed site. That state's energy includes this, on which the methods can differ much. Its own record lists a doubt.", "r²SCAN+rVV10": 2.32, "HSE06-D3(BJ)": 2.6, "rev-vdW-DF2": 1.86, "RPBE": 0.09, "ωB97M-V": 2.53}, {"member": "fluorinated monoclinic HfO₂(-111), with 18.3 F per nm²", "note": "[surface] + CH₃OH → [vacancy] + HfF₃(OCH₃) + HF. It starts from a rebuilt surface, 1.19 eV below the prepared one in r²SCAN+rVV10, in which the Hf atom has already come out onto the surface, 6.3 Å from its site, and has 6 F as neighbours. An O and an F have also traded sites 8 Å from that atom, which gives 0.2 eV of that gain. The whole face can rebuild to a lower form. Its own record lists a doubt.", "r²SCAN+rVV10": 3.14, "HSE06-D3(BJ)": 2.9, "rev-vdW-DF2": 2.52, "RPBE": 1.44, "ωB97M-V": 3.2}], "agreement": {"margin": 0.03, "all methods but RPBE": {"on_each_member's_sign": {"agree": 3, "disagree": 0}, "on_each_pair's_order": {"agree": 3, "disagree": 0}}, "all methods": {"on_each_member's_sign": {"agree": 3, "disagree": 0}, "on_each_pair's_order": {"agree": 3, "disagree": 0}}, "HSE06-D3(BJ) against r²SCAN+rVV10": {"on_each_member's_sign": {"agree": 3, "disagree": 0}, "on_each_pair's_order": {"agree": 3, "disagree": 0}, "mean_difference": -0.09, "mean_absolute_difference_as_percent_of_the_mean_size": 8.0, "mean_absolute_difference_in_changes_between_members_as_percent_of_their_mean_size": 23.0}, "rev-vdW-DF2 against r²SCAN+rVV10": {"on_each_member's_sign": {"agree": 3, "disagree": 0}, "on_each_pair's_order": {"agree": 3, "disagree": 0}, "mean_difference": -0.667, "mean_absolute_difference_as_percent_of_the_mean_size": 19.3, "mean_absolute_difference_in_changes_between_members_as_percent_of_their_mean_size": 17.9}, "ωB97M-V against r²SCAN+rVV10": {"on_each_member's_sign": {"agree": 3, "disagree": 0}, "on_each_pair's_order": {"agree": 3, "disagree": 0}, "mean_difference": 0.123, "mean_absolute_difference_as_percent_of_the_mean_size": 3.6, "mean_absolute_difference_in_changes_between_members_as_percent_of_their_mean_size": 5.8}, "RPBE against r²SCAN+rVV10": {"on_each_member's_sign": {"agree": 3, "disagree": 0}, "on_each_pair's_order": {"agree": 3, "disagree": 0}, "mean_difference": -2.14, "mean_absolute_difference_as_percent_of_the_mean_size": 62.1, "mean_absolute_difference_in_changes_between_members_as_percent_of_their_mean_size": 31.1}}}, {"quantity": "the energy to take up the last ligand from another reagent, in eV", "methods_and_checks": ["A model of a step in thermal atomic layer etching. Materials and reagents are varied systematically, so this pair needn't be a known or workable etch. Each value is the energy of its equation's right side less the left, so a large positive one is a very unfavourable step. What isn't in square brackets is a gas. Each gas is the one written molecule, though some would condense or form dimers, as those of Al and Ga do strongly. Plane-wave PAW DFT, with no zero-point terms. Learned potentials proposed the structures, r²SCAN+rVV10 converged them, and any other method is a single point on those. RPBE has no dispersion term, so can put a state that dispersion binds, as it does a large adsorbed molecule, far too high. This sort missed our check against the temperatures at which chlorosilanes and TiCl₄ begin to etch fluoride powders, which tests only an order. Over 17 cases, the energy of an atom's whole removal from one flat face in r²SCAN+rVV10 put 28 of 38 like pairs (74%) in the measured order, where the mark was 75% and chance gives 50%. Those cases rest on seven slabs, and no other ligand or sort of surface was tested. With two or more ligands on the atom, one search alone can miss a far lower form. "], "members": [{"member": "amorphous HfO₂ with 6.7 F per nm²", "note": "[surface] + Si(CH₃)₃(OCH₃) → [Hf with 1 OCH₃] + SiF(CH₃)₃. It starts from a rebuilt surface, 0.21 eV below the prepared one in r²SCAN+rVV10, in which the Hf atom has 5 F and 1 O as neighbours. An O and an F beside that atom have traded sites. The whole face can rebuild to a lower form. Its own record lists a doubt.", "r²SCAN+rVV10": -0.51, "HSE06-D3(BJ)": -0.53, "rev-vdW-DF2": -0.49, "RPBE": -0.34, "ωB97M-V": -0.53}, {"member": "fluorinated monoclinic HfO₂(-111), with 18.3 F per nm²", "note": "[surface] + Si(CH₃)₃(OCH₃) → [Hf with 1 OCH₃] + SiF(CH₃)₃. It starts from a rebuilt surface, 1.19 eV below the prepared one in r²SCAN+rVV10, in which the Hf atom has already come out onto the surface, 6.3 Å from its site, and has 6 F as neighbours. An O and an F have also traded sites 8 Å from that atom, which gives 0.2 eV of that gain. With 1 OCH₃, 1 of the surface's own O has changed site. That state's energy includes this, on which the methods can differ much. With 1 OCH₃, the Hf atom has moved 6.5 Å from its place in the rebuilt surface. The whole face can rebuild to a lower form. Its own record lists a doubt.", "r²SCAN+rVV10": -0.55, "HSE06-D3(BJ)": -0.34, "rev-vdW-DF2": -0.17, "ωB97M-V": -0.58}]}, {"quantity": "the energy of the whole removal from this site by that reagent, in eV", "methods_and_checks": ["A model of a step in thermal atomic layer etching. Materials and reagents are varied systematically, so this pair needn't be a known or workable etch. Each value is the energy of its equation's right side less the left, so a large positive one is a very unfavourable step. What isn't in square brackets is a gas. Each gas is the one written molecule, though some would condense or form dimers, as those of Al and Ga do strongly. Plane-wave PAW DFT, with no zero-point terms. Learned potentials proposed the structures, r²SCAN+rVV10 converged them, and any other method is a single point on those. RPBE has no dispersion term, so can put a state that dispersion binds, as it does a large adsorbed molecule, far too high. This sort missed our check against the temperatures at which chlorosilanes and TiCl₄ begin to etch fluoride powders, which tests only an order. Over 17 cases, the energy of an atom's whole removal from one flat face in r²SCAN+rVV10 put 28 of 38 like pairs (74%) in the measured order, where the mark was 75% and chance gives 50%. Those cases rest on seven slabs, and no other ligand or sort of surface was tested. With two or more ligands on the atom, one search alone can miss a far lower form. "], "members": [{"member": "amorphous HfO₂ with 6.7 F per nm²", "note": "[surface] + Si(CH₃)₃(OCH₃) → [vacancy] + HfF₃(OCH₃) + SiF(CH₃)₃. It starts from a rebuilt surface, 0.21 eV below the prepared one in r²SCAN+rVV10, in which the Hf atom has 5 F and 1 O as neighbours. An O and an F beside that atom have traded sites. Around the vacancy, 1 of the surface's own O has changed site. That state's energy includes this, on which the methods can differ much. The whole face can rebuild to a lower form. Its own record lists a doubt.", "r²SCAN+rVV10": 4.35, "HSE06-D3(BJ)": 4.07, "rev-vdW-DF2": 3.46, "RPBE": 1.77, "ωB97M-V": 4.48}, {"member": "fluorinated monoclinic HfO₂(-111), with 18.3 F per nm²", "note": "[surface] + Si(CH₃)₃(OCH₃) → [vacancy] + HfF₃(OCH₃) + SiF(CH₃)₃. It starts from a rebuilt surface, 1.19 eV below the prepared one in r²SCAN+rVV10, in which the Hf atom has already come out onto the surface, 6.3 Å from its site, and has 6 F as neighbours. An O and an F have also traded sites 8 Å from that atom, which gives 0.2 eV of that gain. The whole face can rebuild to a lower form. Its own record lists a doubt.", "r²SCAN+rVV10": 2.59, "HSE06-D3(BJ)": 2.39, "rev-vdW-DF2": 2.02, "RPBE": 0.83, "ωB97M-V": 2.68}], "agreement": {"margin": 0.03, "all methods but RPBE": {"on_each_member's_sign": {"agree": 2, "disagree": 0}, "on_each_pair's_order": {"agree": 1, "disagree": 0}}, "all methods": {"on_each_member's_sign": {"agree": 2, "disagree": 0}, "on_each_pair's_order": {"agree": 1, "disagree": 0}}, "HSE06-D3(BJ) against r²SCAN+rVV10": {"on_each_member's_sign": {"agree": 2, "disagree": 0}, "on_each_pair's_order": {"agree": 1, "disagree": 0}, "mean_difference": -0.24, "mean_absolute_difference_as_percent_of_the_mean_size": 6.9, "mean_absolute_difference_in_changes_between_members_as_percent_of_their_mean_size": 4.5}, "rev-vdW-DF2 against r²SCAN+rVV10": {"on_each_member's_sign": {"agree": 2, "disagree": 0}, "on_each_pair's_order": {"agree": 1, "disagree": 0}, "mean_difference": -0.73, "mean_absolute_difference_as_percent_of_the_mean_size": 21.0, "mean_absolute_difference_in_changes_between_members_as_percent_of_their_mean_size": 18.2}, "ωB97M-V against r²SCAN+rVV10": {"on_each_member's_sign": {"agree": 2, "disagree": 0}, "on_each_pair's_order": {"agree": 1, "disagree": 0}, "mean_difference": 0.11, "mean_absolute_difference_as_percent_of_the_mean_size": 3.2, "mean_absolute_difference_in_changes_between_members_as_percent_of_their_mean_size": 2.3}, "RPBE against r²SCAN+rVV10": {"on_each_member's_sign": {"agree": 2, "disagree": 0}, "on_each_pair's_order": {"agree": 1, "disagree": 0}, "mean_difference": -2.17, "mean_absolute_difference_as_percent_of_the_mean_size": 62.5, "mean_absolute_difference_in_changes_between_members_as_percent_of_their_mean_size": 46.6}}}]}